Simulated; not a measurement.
{"formula": "Al3TiN4", "space_group": "Pm-3m", "property": "surface energy and work function", "of": {"face": "(1 1 0)", "termination": "half a plane of Al2N2, with AlTiN2 at 1.45 Å beneath it as cut"}, "method": {"name": "r²SCAN on a slab", "program": "dft", "known_error": "In our r²SCAN tests on four faces of Fe and Ni, work functions were 0.25 to 1.0 eV too low, and Fe's mean surface energy matched measurement; other magnets' are untested."}, "notes": ["The slab was started in the crystal's magnetic order, and no other was tried at the face.", "The surface stress is rough: in our test on one face of a metal, it went from 0.8 to 1.9 N/m with the mesh and the thickness.", "The cut leaves half of one plane on each side, and a face that ends in a whole plane can have very different values.", "The cut breaks 25.1 Al–N (2.05 Å), 25.1 Al–Ti (2.91 Å) and 8.4 Ti–N (2.05 Å) bonds per nm², for the two new faces together.", "The slab is bare and stoichiometric. A learned potential (PET-OMat) chose its cut and starting positions, from which r²SCAN relaxed it. A reconstruction may have been missed, and no other thickness was tried."], "caution": "The crystal's structure or ground state is in some doubt; see the notes after the results.", "structure": {"cell": {"a": 4.109}, "sites": [["Al", "3c", 0, 0.5, 0.5], ["Ti", "1a", 0, 0, 0], ["N", "1b", 0.5, 0.5, 0.5], ["N", "3d", 0.5, 0, 0]], "relaxed_in": "r²SCAN", "starting_structure": "an ordered model of a disordered alloy, made by putting other elements into a structure from the Materials Project or the Crystallography Open Database and relaxing it with the learned potential PET-OMat", "slab": {"atoms": 32, "thickness_A": 11.6, "surface_cell": {"a": 4.11, "b": 5.81, "gamma": 90.0}}}, "values": {"surface_energy_J_per_m2": 2.12, "work_function_eV": 2.99, "tensile_surface_stress_averaged_over_directions_N_per_m": 3.0, "outer_atoms_move_out_from_slab_middle_A": {"Al": -0.25, "N": -0.05}}, "ground_state": {"method": "r²SCAN", "program": "dft", "energy_above_hull_meV_per_atom": 293, "magnetic_order": "ferromagnetic", "kind_of_order_is_decided_in_this_method": false}, "notes_on_the_results": {"notes": ["The remaining notes are on the crystal's structure and ground state.", "The magnetic order is undecided, since the lowest states are too close to rank with confidence. DFT often gives a metal weak moments that the real one lacks, so this one's may not be real."]}, "run_times": {"this_property": ["The learned potential PET-OMat, first guess at the structure, which DFT may not use (8 atoms): 7 s on 4 vCPUs (Intel Xeon).", "The learned potential PET-OMat, screening and relaxations of candidate slabs, 3 runs (at most 96 atoms): from 29 s (1 face) to 94 s (7 faces) on 16 vCPUs, summing to 2.6 min.", "r²SCAN relaxation in a fixed cell, 4 runs (spin-polarised, cell with vacuum): from 18 s (24 atoms, 81 k-points, 5 steps) to 2.3 min (48 atoms, 36 k-points, 8 steps) on 16 vCPUs (AMD EPYC), summing to 5.7 min.", "r²SCAN single point, 4 runs (spin-polarised, cell with vacuum): from 20 s (24 atoms, 196 k-points) to 2.5 min (48 atoms, 84 k-points) on 16 vCPUs (AMD EPYC), summing to 6.1 min.", "r²SCAN single point, 6 runs (8 atoms, spin-polarised): from 16 s (3,136 k-points) to 48 s (3,220 k-points) on 4 vCPUs (AMD EPYC), summing to 3.5 min.", "Together these used 4.1 vCPU-hours.", "These runs were for 4 cuts of its faces together."]}}